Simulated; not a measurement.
{"formula": "BaS", "space_group": "Fm-3m", "property": "effective masses", "method": {"name": "r²SCAN+rVV10 without spin–orbit coupling or phonons, as the bare bands' conductivity masses, averaged over each edge's carriers at 300 K", "program": "The DFT code and BoltzTraP2 26.3.1", "known_error": "In our tests against HSE06 with spin–orbit coupling, r²SCAN's mean masses were 8% off for the electrons of 12 semiconductors and 13% off for the holes of nine, which were mostly too light."}, "notes": ["The distance to the next band is the least at one k-point, among the states within 0.1 eV of the edge.", "Spin–orbit coupling splits a degenerate valence top, and in our tests on nine cubic crystals made the holes' density-of-states mass 1.8 times lighter.", "The remaining notes are on the crystal's structure and ground state.", "The gap in r²SCAN+rVV10 is typically 20 to 30% too narrow, by our tests."], "structure": {"cell": {"a": 6.392}, "sites": [["Ba", "4a", 0, 0, 0], ["S", "4b", 0.5, 0.5, 0.5]], "relaxed_in": "r²SCAN+rVV10", "starting_structure": "a measured one from the Crystallography Open Database"}, "values": {"electron_mass_mₑ": 0.44, "electron_density_of_states_mass_mₑ": 1.1, "effective_density_of_conduction_states_at_300_K_per_cm3": 2.8e+19, "conduction_bottom_at": "X", "distance_to_the_next_conduction_band_eV": 3.77, "hole_mass_mₑ": 0.88, "hole_density_of_states_mass_mₑ": 3.0, "effective_density_of_valence_states_at_300_K_per_cm3": 1.3e+20, "valence_top_at": "Γ", "distance_to_the_next_valence_band_eV": 0.0}, "ground_state": {"method": "r²SCAN+rVV10", "program": "dft", "energy_above_hull_meV_per_atom": 0, "magnetic_order": "none"}, "notes_on_the_results": {"notes": ["Three bands meet at the valence top."]}, "run_times": {"this_property": ["r²SCAN+rVV10 single point with band energies, 6 runs (2 atoms, 5×5×5 k-mesh): from 3 s (bands at 35 k-points) to 8 s (bands at 148 k-points) on 4 vCPUs (Intel Xeon), summing to 36 s.", "BoltzTraP2, band interpolation and Boltzmann transport (2 atoms, 4 bands, 631 irreducible k-points): 37 s on 4 vCPUs (AMD EPYC).", "Together these used 4.9 vCPU-minutes."]}}